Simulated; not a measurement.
{"formula": "HfSnO3", "space_group": "R-3", "property": "band gap under pressure", "method": {"name": "r²SCAN+rVV10, from cells of slightly less and more volume with the shape and atoms relaxed, at 0 K", "program": "dft", "known_error": "In our tests of r²SCAN on nine mostly stiff crystals without moments, the gap's dE/d ln V was on average 1.0 eV from the measured one and its dE/dP 7 meV per GPa, though a soft crystal's error per GPa can be many times that."}, "notes": ["Its molecules, chains or layers are only weakly bound to one another, so the modulus, and any slope per GPa, is rough.", "The slopes leave out spin–orbit coupling, which can change them.", "The remaining notes are on the crystal's structure and ground state.", "The gap in r²SCAN+rVV10 is typically 20 to 30% too narrow, by our tests."], "caution": "The crystal's structure or ground state is in some doubt; see the notes after the results.", "values": {"gap_slope_with_pressure_meV_per_GPa": -166, "gap_slope_with_log_volume_eV": 3.9, "least_direct_gap_slope_with_log_volume_eV": 4.53, "hydrostatic_bulk_modulus_GPa": 23.6}, "structure": {"cell": {"a": 5.376, "c": 20.384}, "sites": [["Hf", "6c", 0, 0, 0.1674], ["Sn", "6c", 0, 0, 0.3921], ["O", "18f", 0.0014, 0.3442, 0.5539]], "relaxed_in": "r²SCAN+rVV10", "starting_structure": "a calculated one from the Materials Project"}, "ground_state": {"method": "r²SCAN+rVV10", "program": "dft", "energy_above_hull_meV_per_atom": 149, "band_gap_eV": 2.45, "band_gap_with_spin_orbit_eV": 2.43, "magnetic_order": "none"}, "notes_on_the_results": {"notes": ["With 2% less and more volume (steps of 0.02 in ln V), and the shape and atoms relaxed, the pressure changes by +0.55 and −0.40 GPa, which is a bulk modulus of 23.6 GPa. Each 1% of volume changes a by 0.05% and c by 0.90%.", "The r²SCAN+rVV10 gap changes by −75 meV when squeezed and by +81 meV when stretched, so dE/d ln V is 3.90 eV and dE/dP is −165.7 meV per GPa.", "The least direct gap changes by −89 meV when squeezed and by +92 meV when stretched, so its dE/d ln V is 4.53 eV and its dE/dP is −192.0 meV per GPa.", "The remaining notes are on the crystal's structure and ground state.", "Learned potentials relaxed some other structures of this formula and put them higher, and DFT didn't calculate them, so one may still be lower."]}, "run_times": {"this_property": ["r²SCAN+rVV10 relaxation in a fixed cell, 5 runs (10 atoms, 245 k-points): from 7 s (1 step) to 17 s (5 steps) on 16 vCPUs, summing to 57 s.", "r²SCAN+rVV10 single point with band energies, 3 runs (10 atoms, 81 k-points, bands at 26 k-points): 10 to 11 s each on 4 vCPUs (AMD EPYC), summing to 32 s.", "Together these used 17 vCPU-minutes."]}}